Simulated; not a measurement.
{"formula": "Ca6MgIn3", "space_group": "P2_1/m", "property": "Bader charges", "method": {"name": "r²SCAN, with Bader's analysis of the density", "program": "our DFT code", "known_error": "In our tests on over 100 crystals, our DFT code's and VASP's mean charges of an element differed by 0.01 e in the median, and by about 0.3 e at most, in perchlorates, where our DFT code's match a calculation with all the electrons."}, "notes": ["Sites are numbered by element in the order of the structure's list, and are given only where an element's atoms differ by 0.05 e or more.", "A Bader charge is not an oxidation state: in a salt it's usually smaller, and in an alloy it also counts how the atoms share the space.", "Our own script averages the atoms' charges, and gives any maximum of the density on a bond between two like atoms of a non-metal or metalloid to those atoms.", "Electrons between the atoms, as in an electride, count as an atom's unless the density has a maximum there."], "values": {"mean_charges_e": {"Ca": 1.21, "Mg": -1.58, "In": -1.9}, "charges_of_unlike_sites_e": {"Ca1": 1.27, "Ca2": 1.25, "Ca3": 1.12, "Ca4": 1.18, "Ca5": 1.22, "Ca6": 1.23, "In1": -1.45, "In2": -2.44, "In3": -1.82}, "mean_basin_volumes_Å3": {"Ca": 17.8, "Mg": 49.0, "In": 50.1}}, "structure": {"cell": {"a": 9.583, "b": 5.53, "c": 12.276, "beta": 109.83}, "sites": [["Ca", "2e", 0.0334, 0.25, 0.4194], ["Ca", "2e", 0.2411, 0.25, 0.0018], ["Ca", "2e", 0.3596, 0.25, 0.3367], ["Ca", "2e", 0.3988, 0.25, 0.6267], ["Ca", "2e", 0.669, 0.25, 0.2031], ["Ca", "2e", 0.8444, 0.25, 0.8266], ["Mg", "2e", 0.5418, 0.25, 0.9153], ["In", "2e", 0.11, 0.25, 0.7186], ["In", "2e", 0.7312, 0.25, 0.5252], ["In", "2e", 0.9619, 0.25, 0.1249]], "relaxed_in": "r²SCAN", "starting_structure": "a calculated one from the Alexandria database"}, "ground_state": {"method": "r²SCAN", "program": "our DFT code", "energy_above_hull_meV_per_atom": 52, "magnetic_order": "none"}, "run_times": {"this_property": ["Our DFT code, r²SCAN single point with Bader charges (20 atoms, 144 k-points): 19 s on 16 vCPUs (AMD EPYC)."]}}